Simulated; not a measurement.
{"formula": "CaGa4S7", "space_group": "Pmn2_1", "property": "Bader charges", "method": {"name": "r²SCAN, with Bader's analysis of the density", "program": "our DFT code", "known_error": "In our tests on over 100 crystals, our DFT code's and VASP's mean charges of an element differed by 0.01 e in the median, and by about 0.3 e at most, in perchlorates, where our DFT code's match a calculation with all the electrons."}, "notes": ["A Bader charge is not an oxidation state: in a salt it's usually smaller, and in an alloy it also counts how the atoms share the space.", "Our own script averages the atoms' charges, and gives any maximum of the density on a bond between two like atoms of a non-metal or metalloid to those atoms.", "The remaining notes are on the crystal's structure and ground state.", "The gap in r²SCAN is typically 20 to 30% too narrow, by our tests."], "values": {"mean_charges_e": {"Ca": 1.59, "Ga": 1.31, "S": -0.98}, "mean_basin_volumes_Å3": {"Ca": 16.3, "Ga": 12.4, "S": 30.7}}, "structure": {"cell": {"a": 15.043, "b": 6.261, "c": 6.08}, "sites": [["Ca", "2a", 0, 0.0802, 0], ["Ga", "4b", 0.1209, 0.6512, 0.2265], ["Ga", "4b", 0.2491, 0.8336, 0.7377], ["S", "2a", 0, 0.8192, 0.3668], ["S", "4b", 0.1158, 0.7246, 0.86], ["S", "4b", 0.1168, 0.303, 0.3202], ["S", "4b", 0.249, 0.8128, 0.3539]], "relaxed_in": "r²SCAN", "starting_structure": "a calculated one from the Alexandria database"}, "ground_state": {"method": "r²SCAN", "program": "our DFT code", "energy_above_hull_meV_per_atom": 50, "magnetic_order": "none"}, "run_times": {"this_property": ["Our DFT code, r²SCAN single point with Bader charges (24 atoms, 72 k-points): 24 s on 16 vCPUs (AMD EPYC)."]}}